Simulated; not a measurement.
{"formula": "V2Fe3Ge", "space_group": "P6_3/mmc", "property": "plasma frequency and Fermi velocity", "method": {"name": "r²SCAN", "program": "The DFT code and BoltzTraP2 26.3.1", "known_error": "In our tests on 28 metals, its plasma frequencies missed the measured ones by 13% in the median and were mostly too high, most of all in the magnets Fe and FeSn, at 1.7 and 2.6 times the measured."}, "notes": ["BoltzTraP2 interpolated the bands from 120 irreducible k-points. The sums over the Fermi surface are at 300 K, without spin–orbit coupling. The plasma frequency is Drude's, unscreened. All electrons are taken to have one mean free path λ, which isn't calculated. Correlations that make electrons heavier are left out.", "These are the figures of the magnetic order that is given, and can change much with that order.", "The remaining notes are on the crystal's structure and ground state.", "r²SCAN puts the magnetic metals Cr, Fe and Co too low in energy beside many of their compounds, so one that has been made can seem unstable, most of all where that element is among its competing phases.", "r²SCAN can give a metal moments that are too large, or that the real one lacks, and can choose the wrong order.", "r²SCAN's large moments on V made several metals' volumes over 5% too large in our tests."], "values": {"plasma_frequency_eV": 2.18, "rms_fermi_velocity_1e5_m_per_s": 1.6, "resistivity_times_mean_free_path_1e-16_ohm_m2": 17.9, "lowest_plasma_frequency_eV": 2.07, "highest_plasma_frequency_eV": 2.24, "resistivity_times_mean_free_path_along_best_axis_1e-16_ohm_m2": 17.7, "resistivity_times_mean_free_path_along_worst_axis_1e-16_ohm_m2": 18.4}, "structure": {"cell": {"a": 4.737, "c": 7.975}, "sites": [["V", "4f", "1/3", "2/3", 0.0661], ["Fe", "6h", 0.8282, 0.6564, 0.25], ["Ge", "2a", 0, 0, 0]], "relaxed_in": "r²SCAN", "starting_structure": "a calculated one from the Alexandria database"}, "ground_state": {"method": "r²SCAN", "program": "dft", "energy_above_hull_meV_per_atom": 121, "magnetic_order": "antiferromagnetic"}, "notes_on_the_results": {"notes": ["The plasma frequency is 2.24 eV in the ab plane and 2.07 along c, with a root mean square of 2.18. On their own k-mesh, these sums have 0.92 states per eV and atom at the Fermi level.", "The resistivity times λ is 17.7 × 10⁻¹⁶ Ω m² in the ab plane and 18.4 along c, with a harmonic mean of 17.9."]}, "run_times": {"this_property": ["r²SCAN single point with band energies, 3 runs (12 atoms, 847 k-points, spin-polarised): from 44 s (bands at 56 k-points) to 81 s (bands at 320 k-points) on 16 vCPUs (Intel Xeon), summing to 3.2 min.", "BoltzTraP2, band interpolation and Boltzmann transport, 2 runs (12 atoms, 16 bands): 6 s (56 irreducible k-points) and 6 s (120 irreducible k-points) on 4 vCPUs (AMD EPYC).", "Together these used 52 vCPU-minutes."]}}